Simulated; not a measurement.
{"formula": "Li2Pt3B", "space_group": "P4_332", "property": "relaxed structure and ground state", "method": {"name": "r²SCAN+D4", "program": "dft", "in_general": "The crystal is relaxed with density functional theory in a plane-wave PAW code, using r²SCAN+D4, with spin. That is r²SCAN, a meta-GGA functional, with the D4 correction for dispersion forces. DFT starts from a learned potential's guess (PET-MAD or PET-OMat) where that lies near the starting structure, and from the starting structure too where the guess goes far. A few collinear magnetic orders are tried wherever a moment survives, and the relaxation keeps the starting symmetry unless such an order lowers it. All this is at 0 K, for perfectly ordered crystals, without zero-point energy, spin–orbit coupling or a Hubbard U. D4 adds an attraction between pairs of atoms, whose strength goes by their elements, their numbers of neighbours and their estimated charges, and a term for triples. For many elements the pairs' strength can change abruptly with the number of neighbours, which put steps of up to 40 meV per atom in the energies of their measured crystals as we scaled the cells. Such steps turned up with Be, Na, Mg, K, Ca, Cr, Mn, Fe, Co, Ni, Rb, Sr, Tc, Ru, Pd, In, Sn, Cs, Ba, Eu, Re, Os, Tl and Pb, though seldom with some of them. Smaller ones, of up to about 7 meV per atom, also turned up with some of the other elements, most often Mo and W."}, "structure": {"cell": {"a": 6.769}, "sites": [["Li", "8c", 0.4465, 0.4465, 0.4465], ["Pt", "12d", 0.125, 0.6882, 0.5618], ["B", "4a", 0.125, 0.125, 0.125]], "relaxed_in": "r²SCAN+D4", "starting_structure": "a measured one from the Crystallography Open Database", "before_relaxation": {"space_group": "P4_332", "cell": {"a": 6.755}, "sites": [["Li", "8c", 0.457, 0.457, 0.457], ["Pt", "12d", 0.125, 0.6921, 0.5579], ["B", "4a", 0.125, 0.125, 0.125]]}}, "values": {"volume_Å3_per_atom": 12.92, "density_g_per_cm3": 13.06, "formation_energy_eV_per_atom": -0.592, "band_gap_eV": 0.0, "magnetic_order": "none"}, "measured": ["Measured at an unlisted temperature: a = 6.755 Å (Eibenstein and Jung, Journal of Solid State Chemistry, 1997; COD 1511225). The relaxed volume is 0.6% larger. In the measured cell, the relaxed fractional coordinates put every atom within 0.13 Å of its measured place. One Pt atom's 2 nearest Li in the measured crystal lie at a mean of 2.63 Å, and in the relaxed one the same atoms lie at a mean of 2.75 Å. Either the calculation or the measurement may be at fault, since published coordinates are often much less sure than the cell."], "notes_on_the_results": {"notes": ["Relaxed Li₂Pt₃B: space group P4_332, 24 atoms in the primitive cell, 12.92 Å³ per atom, 13.06 g/cm³", "Neighbours: Li has 3 Li at 2.58 Å and 9 Pt (3 at 2.75, 3 at 2.80 and 3 at 2.83 Å). Pt has 2 B at 2.16 Å (148° apart), 4 Pt at 2.75 Å and 6 Li (2 at 2.75, 2 at 2.80 and 2 at 2.83 Å). B has 6 Pt at 2.16 Å.", "Formation energy: −0.592 eV per atom, from bcc Li (space group Im-3m), fcc Pt (space group Fm-3m) and α-rhombohedral B (space group R-3m).", "Magnetism: no moments. No lower state came from starting with parallel spins.", "Band gap (r²SCAN+D4): none, so it is a metal. The density of states at the Fermi level, averaged over about 0.1 eV, is 0.30 per eV per atom."]}, "run_times": {"this_calculation": ["r²SCAN+D4 single point, 4 runs (24 atoms): from 12 s (108 k-points, light settings) to 24 s (108 k-points, spin-polarised, light settings) on 4 vCPUs (AMD EPYC), summing to 76 s.", "r²SCAN+D4 single point (24 atoms, 500 k-points): 11 s on 16 vCPUs (Intel Xeon).", "r²SCAN+D4 relaxation (24 atoms, 128 k-points, 5 steps): 22 s on 16 vCPUs (Intel Xeon).", "r²SCAN+D4 single point with band energies (24 atoms, 128 k-points, bands at 48 k-points): 28 s on 16 vCPUs (AMD EPYC).", "Together these used 21 vCPU-minutes."]}}